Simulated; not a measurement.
{"formula": "ZrS2", "space_group": "P-3m1", "property": "lattice thermal conductivity", "of": {"temperature_K": 600}, "method": {"name": "the phonons' Boltzmann equation with three-phonon, four-phonon and isotope scattering, and wave-like tunnelling between branches, on forces from r²SCAN+rVV10", "program": "The DFT code, phono3py 4.13 and FourPhonon 1.3, with our own scripts for the force constants", "known_error": "In our tests near 300 K, some in PBEsol, crystals that were too anharmonic for this method or had imaginary modes came out at 0.3 to 4 times the measured value."}, "notes": ["Wavevectors q are in the reciprocal axes of the conventional cell.", "The remaining notes are on the crystal's structure and ground state.", "The gap in r²SCAN+rVV10 is typically 20 to 30% too narrow, by our tests."], "caution": "Some of these results are doubtful; see the notes after them.", "values": {"conductivity_W_per_m_K": null}, "structure": {"cell": {"a": 3.674, "c": 5.86}, "sites": [["Zr", "1a", 0, 0, 0], ["S", "2d", "1/3", "2/3", 0.2462]], "relaxed_in": "r²SCAN+rVV10", "starting_structure": "a calculated one from the Materials Project"}, "ground_state": {"method": "r²SCAN+rVV10", "program": "dft", "energy_above_hull_meV_per_atom": 0, "magnetic_order": "none"}, "notes_on_the_results": {"notes": ["The conductivity isn't settled, since at 600 K the calculated widths of its phonons are on average 8.3% of their frequencies, and we trust this perturbation theory only up to 8%. The fitted force constants give no imaginary phonon.", "The solution itself came to 5.65 W/(m K), as a mean over directions. That and the figures below may be far off, and count as no values. In our tests, crystals that were too anharmonic mostly came out at 0.4 to 0.9 times their measured conductivities, but CuI at 4 times. The force constants were fitted to the forces in 96 randomly displaced supercells, with Born charges found by perturbation theory with r²SCAN.", "By direction, the solution came to 7.66 W/(m K) in the plane of a and b, and 1.65 along c. Across weak bonds the value is the least sure: in three layered crystals, other random supercells moved it by 11 to 24%, and the ratio of the best direction to the worst by up to 37%.", "The heat capacity is 1.77 MJ/(m³ K). In displacements as large as classical thermal motion's, the cubic forces are 25% of the harmonic ones. The strongest bonds set that figure, which says little of a loosely held atom. Over all the modes, most of which carry little heat, the phonons' widths are on average 8.3% of their frequencies. Four-phonon collisions make 13% of the scattering of those that carry the heat.", "Half of the heat is carried by phonons below 52 cm⁻¹, and nine tenths below 155, in a spectrum that reaches 353. Half is carried by free paths of over 33 nm, in modes that hold 1.4% of the heat capacity. Half is carried by phonons that are faster than 3.8 km/s, and half by those that live longer than 8.7 ps. These medians follow whichever modes still carry the heat, so more scattering can raise them. Those figures are of the mean over directions. In the worst one, half of the heat is carried by modes that hold 0.17% of the heat capacity, and the carriers' median speed that way is 1.9 km/s and their median lifetime 28 ps. In the best, those are 0.77%, 3.1 km/s and 7.0 ps.", "By frequency, in steps of 20 cm⁻¹ from zero, the shares of the heat are 9, 33, 14, 9, 6, 7, 7, 7, 3 and 1%, with 4% above 200. By branch, counted from the lowest at each wavevector, the first 6 carry 16, 27, 51, 1, 1 and 0%, and the other 3 together 3%.", "These are the 8 modes with the largest shares of the heat on this mesh of 5,733 wavevectors, each with its number of equivalent wavevectors, its frequency, speed and lifetime, and their joint share: branch 3 at q = (1/21, 0, 0), ×6, 30 cm⁻¹, 6.0 km/s, 72 ps, 5.8%; branch 3 at q = (1/21, 0, 1/13), ×6, 31 cm⁻¹, 5.8 km/s, 78 ps, 5.0%; branch 3 at q = (0, 1/21, 1/13), ×6, 32 cm⁻¹, 5.8 km/s, 50 ps, 3.2%; branch 2 at q = (1/21, 0, 0), ×6, 19 cm⁻¹, 3.8 km/s, 89 ps, 2.8%; branch 2 at q = (0, 1/21, 1/13), ×6, 19 cm⁻¹, 3.5 km/s, 100 ps, 2.3%; branch 3 at q = (1/21, 0, 2/13), ×6, 33 cm⁻¹, 4.9 km/s, 52 ps, 1.8%; branch 2 at q = (1/21, 0, 1/13), ×6, 21 cm⁻¹, 3.6 km/s, 51 ps, 1.2%; branch 3 at q = (1/21, 1/21, 1/13), ×12, 53 cm⁻¹, 5.7 km/s, 12 ps, 1.2%. The modes nearest Γ also stand for the longer waves that the mesh misses, so their shares, and those of the lowest frequencies, depend on the mesh.", "It would be 17% higher without four-phonon scattering, 1% higher with one isotope of each element, and 4% lower by relaxation times, which treat every collision as resisting the flow. Tunnelling between modes gives 3% of it, or 0.17 W/(m K), which is left out of the shares of the heat above. Tunnelling isn't calculated again for any figure in grains, with one isotope or without four-phonon scattering. Our own correction for the longest sound waves, which phono3py's mesh samples poorly, gives 9% of the conductivity. In grains of 100 nm, whose walls scatter every phonon, it is 3.66 W/(m K), or 65% as much.", "At 600 K its phonons are strongly damped. Heat then also shifts their frequencies, which is left out, and can change the value by a third or more.", "A separate calculation of its harmonic spectrum, by frozen waves, found no imaginary mode at its own wavevectors."]}, "run_times": {"this_property": ["Drawing of randomly displaced supercells: 1 s on 4 vCPUs (AMD EPYC).", "r²SCAN+rVV10 single point, 46 runs: from 14 s (21 atoms, 20 k-points) to 41 s (27 atoms, 12 k-points) on 16 vCPUs, summing to 16 min.", "r²SCAN+rVV10 single point, 54 runs: from 32 s (18 atoms, 18 k-points) to 84 s (30 atoms, 2×2×2 k-mesh) on 4 vCPUs (Intel Xeon), summing to 48 min.", "r²SCAN DFPT permittivity and Born charges with their ground state (3 atoms, 288 k-points, 288-point k-mesh for the field's response in a reduced basis): 66 s on 4 vCPUs (AMD EPYC).", "phono3py and FourPhonon, phonon Boltzmann transport with three-phonon scattering and randomly sampled four-phonon processes, after a fit of force constants to given forces (3 atoms, 5,733 three-phonon q-points): 6.8 min on 16 vCPUs (AMD EPYC).", "Together these used 9.3 vCPU-hours."]}}